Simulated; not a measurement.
{"formula": "Tl2CaFeF6", "space_group": "I4/mmm", "property": "refractive index and optical absorption", "method": {"name": "r²SCAN+U by independent particles, moved to HSE06's gap, without excitons, local fields, phonons or spin–orbit coupling", "program": "dft", "known_error": "We have no test on magnets, and in our tests on 54 other crystals with direct gaps over 1.2 eV, it missed the refractive index measured below the gap by 3% on average."}, "notes": ["In a magnet one shift for all transitions is crude, and those within an ion's own shell, which colour many such crystals, are missing. If p, d or f levels of Tl form a band edge, spin–orbit coupling mixes them, which can brighten a weak or forbidden transition, though not one that parity forbids.", "Spin–orbit coupling, which is left out, narrows the band gap by an estimated 0.23 eV, and may move the onsets by as much.", "The onsets share the error of HSE06's gap. In our tests on 44 magnetic insulators of 3d metals, HSE06 missed the measured gap, mostly an edge of absorption, by 0.7 eV on average, and was usually too wide.", "Coordinates of k are in the reciprocal axes of the conventional cell.", "The remaining notes are on the crystal's structure and ground state.", "In our tests on five chlorides and bromides, the gap in r²SCAN with a U was up to 1.5 eV too narrow. We have tested no fluoride, whose gap may be several eV too narrow.", "With spin–orbit coupling a gap in r²SCAN+U is usually too narrow, so it needn't be nearer the real one than the gap without.", "r²SCAN+U can choose the wrong magnetic order, or give one to a crystal that really has none."], "caution": "The crystal's structure or ground state is in some doubt; see the notes after the results.", "values": {"refractive_index_at_long_wavelengths": 1.76, "electronic_permittivity": 3.1, "refractive_index_at_589_nm": 1.8, "refractive_index_at_589_nm_by_polarisation": {"across c": 1.79, "along c": 1.8}, "birefringence_at_long_wavelengths": 0.004, "birefringence_at_589_nm": 0.004, "abbe_number": null, "onset_of_direct_absorption_at_1_per_μm_eV": 5.14, "onset_above_band_gap_eV": 2.68, "onset_of_direct_absorption_at_10_per_μm_eV": 5.44, "direct_absorption_at_589_nm_per_μm": 0, "efficiency_of_an_ideal_solar_cell_0.5_μm_thick_by_direct_absorption_percent": 0.3}, "structure": {"cell": {"a": 6.139, "c": 8.493}, "sites": [["Tl", "4d", 0, 0.5, 0.25], ["Ca", "2a", 0, 0, 0], ["Fe", "2b", 0, 0, 0.5], ["F", "4e", 0, 0, 0.2632], ["F", "8h", 0.2566, 0.2566, 0]], "relaxed_in": "r²SCAN+U (U = 2.5 eV on Fe)", "starting_structure": "a calculated one from the Alexandria database"}, "ground_state": {"method": "r²SCAN+U", "program": "dft", "energy_above_hull_meV_per_atom": 14, "magnetic_order": "ferromagnetic", "kind_of_order_is_decided_in_this_method": false}, "notes_on_the_results": {"notes": ["Every transition is moved up by 0.47 eV, which makes the least direct gap 2.51 eV, as in HSE06. The band gap in HSE06 is 2.45 eV, and without phonons nothing is absorbed between the two.", "The transition across r²SCAN+U's least direct gap, at the zone-boundary point k = (0.5, 0.5, 0), is forbidden or nearly so: its Kane energy 2|p|²/m is under 0.01 eV. The first transition at that point whose mean Kane energy is 1 eV or more lies 2.86 eV higher.", "Direct absorption that is under 1 per μm, but can still matter in a thick piece, begins at the least direct gap of 2.51 eV.", "The polarisations' onsets lie close together: their spread, from where one reaches 1 per μm to where all do, is 0.08 eV.", "Up to 10 eV, the mean ε₂, smoothed by 0.1 eV, has a peak of 5.0 at 8.3 eV.", "The mean index rises by 0.0250 from 656 to 486 nm, for an Abbe number of 31.8, which doesn't count, since the crystal absorbs at or near those wavelengths.", "Sunlight (AM1.5G) offers 6.8 mA/cm² above the band gap of 2.45 eV, of which a film 500 nm thick on a mirror, with no reflection at its front, absorbs 0.2 by direct transitions. With only the radiative loss of a perfect absorber with that gap, a film's efficiency would be 0.3%.", "The remaining notes are on the crystal's structure and ground state.", "The magnetic order is undecided, since the lowest states are too close to rank with confidence.", "The gap depends on the order: in r²SCAN+U and on the same k-points, another state, with opposed spins and no net moment, has a gap that is 0.06 eV wider."]}, "run_times": {"this_property": ["HSE06 single point with band energies, 2 runs (10 atoms, 75 k-points, bands at 4 k-points, spin-polarised): 26 to 28 s each on 16 vCPUs (Intel Xeon).", "PBEsol+U single point, 2 runs (10 atoms, 16 k-points, spin-polarised): 5 to 6 s each on 4 vCPUs (Intel Xeon).", "PBEsol+U search for the lowest filling of the orbitals (10 atoms, 16 k-points, spin-polarised, light settings): 13 s on 4 vCPUs (Intel Xeon).", "r²SCAN+U single point with independent-particle optics (10 atoms, 6×6×6 k-mesh, 93 bands, k·p interpolation between the k-points, spin-polarised): 1.8 min on 4 vCPUs (Intel Xeon).", "r²SCAN+U single point with independent-particle optics (10 atoms, 6×6×6 k-mesh, 1 k-point for the optics, 26 empty bands, spin-polarised): 48 s on 4 vCPUs (Intel Xeon).", "Together these used 26 vCPU-minutes."]}}